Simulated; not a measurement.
{"film": "amorphous InGaZnO₄ of low density (5.24 g/cm³)", "defect": "one added H", "method": "Plane-wave PAW DFT in VASP 6.6.1, with the potentials In_d, Ga_d_GW, Zn, O and H, at 450 eV, in a periodic amorphous cell of about 72 metal atoms, made self-consistent at the one k-point (¼, ¼, ¼). Each run begins with a rough one in PBEsol, which in a charged cell gives a BRMIX warning, as it starts from neutral atoms. Every run is a single point at a structure that r²SCAN relaxed in our DFT code, in a cell that a learned potential had quenched. A defect's structure is a minimum from a search about one site. It needn't be the lowest there, nor its charge the stable one. The cell has one defect for about 100 O, and a uniform background cancels any charge. Its O are matched to the perfect film's by the least movement, which also names any vacant site, and a distance from the defect is from the nearest of that site and its H. r²SCAN and LAK are meta-GGAs, and HSE06 is a screened hybrid. A quadrupole coupling, as NMR sees it, is C_Q = eQV_zz/h, where V_zz is the largest principal value in size of the electric field gradient at the nucleus, with the atoms at rest and no spin. η is that tensor's asymmetry, from 0 to 1, and near 1 the sign of C_Q means little. Q is 2.85783 for ²H, −25.58 for ¹⁷O, 772 for ¹¹⁵In, 107 for ⁷¹Ga and 122 for ⁶⁷Zn, in mb (Pyykkö, Mol. Phys. 116, 1328, 2018), the last good to 8%. The cores are frozen, so their polarisation is left out. The atoms described are any H, any hydroxyl's O, the nearest metal to any H on metal and, where electrons are trapped, the nearby metal or pair of metals whose spheres gain most s electrons in r²SCAN. Beside an H, those must also match the metals that hold the electrons in our DFT code. If that leaves no O or no metal, the most changed one is added, which is that within 4 Å whose 1s level the defect moves most, up or down. In, Ga and Zn count as bonded to O within 2.65, 2.35 and 2.5 Å, and to H within 2.45, 2.2 and 2.25, and H to O within 1.3.", "film's_making": "The film is modelled by 8 cubic, periodic and stoichiometric cells of 168 atoms, with no surface and no hydrogen of their own. A learned potential cooled each from a melt, at 10 K/ps from 1,900 to 700 K, in a swollen box that it then released, which left it less dense, with wider voids. r²SCAN relaxed the cells to zero pressure, though a cube keeps a shear stress of about 1 GPa, and aged them: it put a vacancy (neutral, and +2) or a proton at each O, or a hydride beside each metal atom, relaxed, undid that and relaxed again, and kept any form that was over 0.04 eV lower with no O–O or metal–metal bond. A wider search can still find lower ones. A sputtered or ALD film isn't made so, and its structure may differ.", "known_errors": "Against PySCF's r²SCAN with all electrons in 11 small molecules, the gradients at In, Ga and Zn were on average 10 to 12% too small with the usual potentials, and 2 to 4% with semicore ones, which free the next s and p shells. With either they were about 4% too small at O, and 3% too large at H. In four cells of amorphous InGaZnO₄, semicore potentials raised In's by 10%, Ga's by 9% and Zn's by 4%. No value here is corrected for that. In five defects' cells with the usual potentials, a cutoff of 600 eV or four k-points moved an element's in r²SCAN by under 1% on average. No larger cell was tried, and no second code has repeated a film.", "lab_check": "Against seven measured couplings of Zn, Ga and O in crystalline oxides and hydroxides, r²SCAN's median miss was 20%, which misses our bar of 15%, LAK's 20% and HSE06's 18%. r²SCAN's were 20 to 26% too small at three Ga, 43% at the one Zn, and up to 17% too large at three O. With semicore potentials, which we tried afterwards, its median miss was 18%. We found none at In or H, or in a film.", "series": "Quadrupole couplings: added H atoms in amorphous InGaZnO₄ of low density (5.24 g/cm³)", "cell": {"name": "cell 1, site 125", "atoms_with_no_defect": "In24 Ga24 Zn24 O96", "side_Å": 13.43, "film's_density_g/cm³": 5.24}, "charge": "+1", "hydrogen_is": "a hydroxyl", "atoms_within_4_Å_of_the_defect_or_described_below,_by_their_numbers_in_this_cell,_xyz_in_Å": "H 168: 0.00 0.00 0.00; O 155: -0.61 -0.12 0.75; O 125: 1.20 -0.12 -2.03; Zn 50: -0.47 1.81 1.81; In 11: -0.02 -2.04 1.68; In 6: -2.72 0.36 0.11; O 157: 1.04 -2.66 -0.01; O 83: 0.58 2.77 0.55; Zn 62: -0.56 -0.32 -2.81; O 108: -2.19 -0.20 -1.89; Zn 56: 1.77 -1.94 -1.61; O 89: -2.42 1.98 1.41; Ga 44: 2.14 1.29 -2.73; O 115: 0.86 -1.35 3.39; Ga 27: 2.29 2.99 0.07; O 92: 0.41 1.45 3.54; O 160: 2.92 2.17 -1.37", "nuclei": [{"nucleus": "²H of atom 168", "is": "a hydroxyl's H", "neighbours_(and_how_many_O_each_metal_has)": "nearest O at 0.975 and 2.36 Å; its O has Zn at 2.20 Å (4 O), In at 2.21 Å (5 O), In at 2.26 Å (5 O)", "C_Q_MHz": {"r²SCAN": 0.274, "LAK": 0.274, "HSE06": 0.275}, "η": {"r²SCAN": 0.04, "LAK": 0.04, "HSE06": 0.04}}, {"nucleus": "¹⁷O of atom 155", "is": "a hydroxyl's O", "neighbours_(and_how_many_O_each_metal_has)": "Zn at 2.20 Å (4 O), In at 2.21 Å (5 O), In at 2.26 Å (5 O); H at 0.975 Å", "from_the_defect_Å": 0.97, "in_the_perfect_film": "Zn at 1.95 Å (4 O), In at 2.05 Å (5 O), In at 2.07 Å (5 O)", "moved_from_there_Å": 0.25, "in_the_perfect_film_in_r²SCAN": {"C_Q_MHz": 5.07, "η": 0.42}, "C_Q_MHz": {"r²SCAN": -5.87, "LAK": -6.1, "HSE06": -5.87}, "η": {"r²SCAN": 0.5, "LAK": 0.43, "HSE06": 0.54}}, {"nucleus": "⁶⁷Zn of atom 50", "is": "the most changed metal within 4 Å", "neighbours": "O at 1.90, 1.98, 1.99 and 2.20 Å; nearest metal Zn at 3.06 Å", "from_the_defect_Å": 2.6, "in_the_perfect_film": "O at 1.91, 1.95, 2.04 and 2.09 Å; nearest metal In at 3.04 Å", "moved_from_there_Å": 0.29, "in_the_perfect_film_in_r²SCAN": {"C_Q_MHz": -16.7, "η": 0.86}, "C_Q_MHz": {"r²SCAN": 28.5, "LAK": 29.1, "HSE06": 29.1}, "η": {"r²SCAN": 0.06, "LAK": 0.05, "HSE06": 0.06}}], "other_atoms_within_4_Å": {"columns": "the atom (and its neighbours), its distance from the defect in Å, C_Q in MHz in the perfect film in r²SCAN, the same here in r²SCAN, LAK and HSE06, and η here in r²SCAN", "rows": ["O 125 (GaZn2) 2.36 5.86 4.90 4.62 5.02 0.55", "In 11 (5 O) 2.64 204 -144 -142 -151 0.54", "In 6 (5 O) 2.74 278 250 244 266 0.74", "O 157 (InGaZn) 2.85 4.73 5.03 4.54 5.29 0.31", "O 83 (GaZn2) 2.88 4.73 -4.60 -4.26 -4.81 0.83", "Zn 62 (3 O) 2.89 50.1 50.4 51.2 51.1 0.34", "O 108 (InGaZn) 2.90 4.99 5.27 4.69 5.48 0.22", "Zn 56 (4 O) 3.08 23.0 19.9 20.4 20.4 0.11", "O 89 (In2Zn2) 3.43 -1.62 2.09 1.91 2.14 0.55", "Ga 44 (4 O) 3.70 18.8 19.3 19.3 20.0 0.35", "O 115 (InGaZn) 3.74 5.42 5.57 5.16 5.79 0.68", "Ga 27 (4 O) 3.77 22.2 22.3 22.4 23.2 0.82", "O 92 (GaZn3) 3.85 1.92 2.37 2.32 2.41 0.73", "O 160 (Ga2Zn) 3.88 4.80 4.65 4.22 4.86 0.56"]}, "run_times": ["r²SCAN ground state, with core levels and field gradients, in VASP, 2 runs (168 to 169 atoms): 788 to 1,159 s each on 16 vCPUs (AMD EPYC).", "LAK ground state, with core levels and field gradients, in VASP (169 atoms): 788 s on 16 vCPUs (AMD EPYC).", "HSE06 ground state, with core levels and field gradients, in VASP (169 atoms): 4,543 s on 16 vCPUs (Intel Xeon)."]}